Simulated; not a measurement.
{"formula": "Hf3TiO8", "space_group": "I-42m", "property": "point defect", "of": {"defect": "Al on Hf's site", "site": ["Hf", "4d", 0, 0.5, 0.25]}, "method": {"name": "r²SCAN supercell at one k-point, searched from several starting structures in PBEsol, corrected for its size, and set against HSE06's band edges", "program": "VASP 6.6.1, with our DFT code for the band edges and the permittivity, and pydefect 0.10.1 for the correction", "known_error": "Twenty-four acceptors' levels were 0.26 eV from measured ones on average, and mostly too deep; formation energies were 0.5 eV off for Schottky and Frenkel pairs, nearly all in halides, and a like calculation of neutral oxygen vacancies was 0.8 eV off."}, "notes": ["Only the nearest neighbours are listed, so longer bonds may be left out.", "The remaining notes are on the crystal's structure and ground state.", "In a wide-gap oxide of Ti, V, Nb, Ta, Mo or W, the gap in r²SCAN is typically 0 to 15% below the measured edge of absorption, by our tests."], "caution": "Some of these results are doubtful; see the notes after them.", "structure": {"cell": {"a": 5.012, "c": 10.408}, "sites": [["Hf", "2a", 0, 0, 0], ["Hf", "4d", 0, 0.5, 0.25], ["Ti", "2b", 0, 0, 0.5], ["O", "8i", 0.208, 0.208, 0.1572], ["O", "8i", 0.2238, 0.2238, 0.4084]], "relaxed_in": "r²SCAN", "starting_structure": "an ordered model of a disordered alloy, made by putting other elements into a structure from the Materials Project or the Crystallography Open Database and relaxing it with the learned potential PET-OMat"}, "values": {"stable_charges": null, "transition_levels": null}, "ground_state": {"method": "r²SCAN", "program": "our DFT code", "energy_above_hull_meV_per_atom": 35, "magnetic_order": "none"}, "notes_on_the_results": {"notes": ["Charges from +3 to −1 were calculated, in a supercell of 60 atoms whose images lie 9.5 Å apart. There, at one mean-value k-point, away from Γ, VASP relaxed 14 defect structures with PBEsol, and then, with r²SCAN, the best at each charge that the defect held. A relaxation stops, often at its first step in the second functional, once it is predicted to gain under 4 meV more in the first or 8 meV in the second, and that gain is counted. One that runs out of steps may have up to 50 meV left. The size correction (after Kumagai and Oba) uses a static permittivity of 17 to 56 by axis. Of two sites it is on the one that is lowest at a charge of −1, by 1.38 eV in PBEsol. Its other charges were started only there, and on another site its levels may differ.", "The band edges are HSE06's, by our DFT code, 5.2 eV apart. Aligned by the mean electrostatic potential, HSE06's valence-band top lies 0.67 eV below r²SCAN's, and its conduction-band bottom 0.64 eV above r²SCAN's, whose gap is 3.84 eV with the supercell's settings. These values leave out spin–orbit coupling, which hardly changes the ground state's gap. Unless it is said below, a deep level stays put while those edges move, so its depth changes by that edge's shift.", "The defect's levels aren't settled, since at a charge of −1 a run didn't finish or didn't settle.", "The study goes on without counting those runs of the defect, so none of the numbers below is settled. As the Fermi level rises through the gap, the defect's charge goes from +2 to −1. (+2/−1) lies 0.90 eV above the valence-band top and 4.26 eV below the conduction-band bottom. It takes more than one electron at once, but there the charge +1 lies 0.00 eV higher and 0 lies 0.07 eV higher with its hole self-trapped (and its self-interaction taken out), so near that a negative U isn't shown.", "At a charge of −1, it has 4 O at 1.82 Å, where Hf had 8 O at 2.04 to 2.43 Å. At a charge of +2, with one unpaired electron and 78% of the atoms' spin on two O, it has 5 O at 1.78 to 2.08 Å, where Hf had 8 O at 2.04 to 2.43 Å, and lies 0.7 Å off the site, and one O atom has moved 1.2 Å off its site.", "Formation energy, not settled: 0.43 eV with the Fermi level in mid-gap (0.30 eV at the valence-band top and −2.15 eV at the conduction-band bottom), under the conditions of growth that favour the defect most, with chemical potentials, counted from the elements at 0 K, of −6.62 eV for Al and −9.21 eV for Hf, in equilibrium with O₂ gas at 1000 K and 1 bar, solid TiO₂ from the Materials Project and solid Al₂O₃ from the Materials Project. Where the energy is below zero, the defect would form until it had moved the Fermi level. These energies put the crystal 35 meV per atom above its competing phases of other formulas, so it is taken as level with them, which narrows the chemical potentials' range or fixes them.", "At a charge of 0 the defect can capture an electron from the conduction-band bottom, which frees 4.32 eV. Its luminescence isn't settled, since its levels aren't, so these numbers are only for information. The atoms then move, by 3.9 amu^½ Å in mass-weighted distance, and give 1.31 eV to phonons, so the emission peaks at 3.02 eV. Of that relaxation, 0.41 eV is the correction for the cell's size, mostly for the ions' polarisation beyond it. The motion and its forces are only those within the cell. By the forces that set off that motion, the phonons' mean energy is 48 meV, and so the Huang–Rhys factor is 27. That makes the band 0.59 eV wide at half its height in the cold, and 0.69 eV at 300 K. The two states' parabolas cross 1.7 eV up, which is the classical barrier to capture without light. Any error in HSE06's gap passes into these energies. This capture is at the level (0/−1), 0.83 eV above the valence-band top and 4.32 eV below the conduction-band bottom. That isn't among the levels above, since the state at a charge of 0 misses being stable by 0.07 eV where it comes nearest. In that state the hole traps itself. 72% of its orbital is on one O. The O's bond to Al, of 1.82 Å, lengthens by 0.05 Å, its 2 bonds to Hf, of 2.07 to 2.26 Å, lengthen by between 0.14 and 0.20 Å, and its bond to Ti, of 2.77 Å, lengthens by 0.14 Å.", "At a charge of −1 at least one starting structure didn't settle, or rearranged the whole cell, and is left out."]}, "run_times": {"this_property": ["Our DFT code, HSE06 single point with band energies (12 atoms, 75 k-points, bands at 5 k-points): 58 s on 16 vCPUs (AMD EPYC).", "Our DFT code, r²SCAN single point with band energies (12 atoms, 147 k-points, bands at 4 k-points): 11 s on 4 vCPUs (AMD EPYC).", "Our DFT code, r²SCAN DFPT Γ-point phonons, permittivity and Born charges with their ground state (12 atoms, 75 k-points, 75-point k-mesh for the density and further k-points of its own for the field's response): 20 s on 16 vCPUs (AMD EPYC).", "Our DFT code, r²SCAN DFPT Γ-point phonons with their ground state (12 atoms, 288 k-points): 49 s on 16 vCPUs (AMD EPYC).", "pydefect, finite-size charge corrections, 19 runs: 2 to 3 s each on 4 vCPUs, summing to 41 s.", "Its runs, timed or not, include those on the perfect crystal, and any on an element, but not those behind its hull of competing phases."]}}